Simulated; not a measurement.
{"formula": "Zr3SnN", "space_group": "Cmcm", "property": "relaxed structure and formation energy", "method": {"name": "r²SCAN", "program": "dft", "known_error": "On compounds other than oxides and halides in our tests, it missed measured formation enthalpies by 0.06 eV per atom and volumes by 1.6% on average. Its competing phases and elements may have used one too. Put on one zero, their energies agreed within 0.13 meV per atom in nine of ten, but about one magnetic run in fifty ended in another state."}, "notes": ["A learned potential took the relaxation's first steps, and DFT finished it. No distortion of lower symmetry was looked for, except any that an order of spins or orbitals brings, so the crystal may be unstable against one.", "The values with spin–orbit coupling rest on a further run, with no atom moved. All the others leave it out.", "The hull is built from a list of measured and predicted phases of these elements, in the same method. Most of those were relaxed by a learned potential and then loosely by DFT, which in a few left the potential's cell as it was.", "In our tests the cohesive energies of 22 transition metals missed by 0.4 eV per atom on average, and a compound carries its elements' errors in proportion.", "The states at the Fermi level are averaged over about 0.1 eV.", "A label such as Zr1 counts that element's sites, in the structure's order.", "The formation energy is relative to ω-Zr (lower in r²SCAN than its usual form), grey Sn and N₂ molecules.", "Our list of phases has no other structure of this formula, so none was compared."], "structure": {"cell": {"a": 3.47, "b": 11.777, "c": 8.99}, "sites": [["Zr", "4c", 0, 0.0429, 0.25], ["Zr", "8f", 0, 0.378, 0.0411], ["Sn", "4c", 0, 0.7476, 0.25], ["N", "4a", 0, 0, 0]], "relaxed_in": "r²SCAN", "before_relaxation": {"source": "a calculated one from the Alexandria database", "space_group": "Cmcm", "cell": {"a": 3.477, "b": 11.889, "c": 9.028}, "sites": [["Zr", "4c", 0, 0.0424, 0.25], ["Zr", "8f", 0, 0.3786, 0.0411], ["Sn", "4c", 0, 0.7473, 0.25], ["N", "4a", 0, 0, 0]]}}, "values": {"formation_energy_eV_per_atom": -1.142, "energy_above_hull_meV_per_atom": 0, "cohesive_energy_eV_per_atom": 6.17, "band_gap_eV": 0.0, "states_at_fermi_level_per_eV_per_atom": 0.39, "unenhanced_sommerfeld_coefficient_mJ_per_K2_per_mol_of_atoms": 0.93, "density_g_per_cm3": 7.35, "volume_Å3_per_atom": 18.37, "magnetic_order": "none", "formation_energy_with_spin_orbit_eV_per_atom": -1.144, "band_gap_with_spin_orbit_eV": 0.0, "states_at_fermi_level_with_spin_orbit_per_eV_per_atom": 0.39, "dimensions_of_bonding": 3, "is_polar": false, "nearest_neighbours_Å": {"Zr–N": 2.28, "Zr–Sn": 2.97}, "neighbours": {"Zr1": "2 N at 2.30 Å (155° apart), 3 Sn (2 at 2.97 and 1 at 3.48 Å) and 10 Zr (4 at 3.21, 4 at 3.28 and 2 at 3.47 Å)", "Zr2": "2 N at 2.28 Å (99° apart), 10 Zr at 2.97 to 3.76 Å and 3 Sn (2 at 2.98 and 1 at 3.01 Å)", "Sn": "9 Zr (8 at 2.97 to 3.01 and 1 at 3.48 Å) and 2 Sn at 3.47 Å", "N": "6 Zr (4 at 2.28 and 2 at 2.30 Å) [NZr₆ octahedron, angles 81 to 99°]"}, "lowest_mixture_of_other_formulas": [{"formula": "Zr5Sn3", "space_group": "P6_3/mcm", "share_of_atoms": 0.533, "formation_energy_eV_per_atom": -0.633, "structure_is_from": "the Materials Project"}, {"formula": "ZrN", "space_group": "P6_3/mmc", "share_of_atoms": 0.267, "formation_energy_eV_per_atom": -1.953, "structure_is_from": "our own calculations"}, {"formula": "Zr2N", "space_group": "P4_2/mnm", "share_of_atoms": 0.2, "formation_energy_eV_per_atom": -1.38, "structure_is_from": "the Materials Project"}], "energy_above_that_mixture_meV_per_atom": -7}, "notes_on_the_results": {"notes": ["The ZrN in the mixture lies 16 meV per atom below a measured form, which is in space group Fm-3m (COD 1538058).", "The relaxed crystal is itself among the listed phases, one from Alexandria.", "No lower state came from starting with parallel spins."]}, "run_times": {"relaxation_and_ground_state": ["The learned potential PET-MAD, first guess at the structure, which DFT may not use (10 atoms): 10 s on 4 vCPUs (AMD EPYC).", "r²SCAN single point, 5 runs (10 atoms): from 12 s (160 k-points, light settings) to 35 s (576 k-points) on 4 vCPUs (AMD EPYC), summing to 1.7 min.", "r²SCAN relaxation (10 atoms, 192 k-points, 5 steps): 15 s on 16 vCPUs (AMD EPYC).", "r²SCAN single point with band energies (10 atoms, 288 k-points, bands at 242 k-points): 14 s on 16 vCPUs (AMD EPYC).", "r²SCAN single point with density of states (10 atoms, 108 k-points, 864-point k-mesh for the density of states): 7 s on 16 vCPUs (AMD EPYC).", "r²SCAN+SOC single point with density of states (10 atoms, 108 k-points, 864-point k-mesh for the density of states): 30 s on 16 vCPUs (AMD EPYC).", "Together these used 25 vCPU-minutes."]}}